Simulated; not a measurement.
{"material": "amorphous Ge₂₈Te₄₅S₁₇Se₁₀", "nominal_atomic_percent": {"Ge": 28.0, "S": 17.0, "Se": 10.0, "Te": 45.0}, "how_its_cells_were_made": "A learned potential (a NEP) cooled 6 melts of about 100 atoms (starting temperature 1200 K) at 0.7 K/ps, under 0.3 GPa, and another, PET-MAD, annealed them. VASP, in r²SCAN+rVV10 without spin, then relaxed each glass's atoms and volume at 0 K. The melts were cooled under a load, which was chosen to bring six trial glasses near their measured densities. So fast a quench leaves more disorder than a real glass has, and the composition may really crystallise or unmix.", "cell": "Number 2 of 6. One cell's values scatter about the glass's.", "atoms_in_the_cell": {"Ge": 28, "S": 17, "Se": 10, "Te": 45}, "structure": {"method": "A learned potential's quench, last relaxed in r²SCAN+rVV10 by our DFT code.", "cubic_cell_side_angstrom": 14.822, "positions_angstrom": {"Ge": [[3.04, 9.09, 6.34], [1.43, 7.17, 9.08], [4.71, 6.74, 1.19], [12.98, 3.85, 4.89], [8.64, 3.23, 10.0], [9.15, 6.61, 11.71], [10.89, 9.39, 13.65], [4.02, 13.04, 1.4], [14.81, 2.32, 12.85], [6.53, 14.28, 0.05], [8.19, 1.29, 4.95], [10.28, 9.11, 5.74], [8.61, 13.11, 3.23], [9.44, 9.62, 2.15], [7.85, 7.44, 0.46], [13.0, 8.91, 1.66], [2.45, 4.56, 14.17], [6.27, 12.44, 10.54], [11.33, 13.59, 8.84], [8.84, 10.86, 8.81], [0.47, 3.05, 7.85], [13.63, 4.8, 8.84], [1.94, 11.64, 3.91], [6.65, 7.33, 8.36], [9.75, 13.75, 6.91], [12.99, 1.76, 9.93], [0.86, 0.05, 0.62], [6.34, 4.69, 13.39]], "S": [[7.06, 14.26, 4.38], [8.99, 9.99, 14.76], [3.97, 12.56, 3.58], [9.09, 7.51, 2.52], [7.15, 10.41, 10.21], [12.1, 7.84, 14.7], [5.85, 8.6, 1.27], [4.89, 0.3, 1.33], [14.49, 10.44, 1.12], [14.78, 1.0, 11.03], [14.14, 6.79, 9.75], [12.65, 3.84, 10.64], [13.48, 1.6, 7.78], [1.73, 1.33, 13.82], [8.05, 12.26, 7.23], [11.49, 10.29, 2.67], [9.0, 1.03, 7.03]], "Se": [[1.95, 11.22, 6.24], [11.0, 0.61, 10.34], [10.49, 11.86, 10.22], [0.59, 4.62, 12.64], [9.72, 8.82, 8.14], [10.4, 8.63, 11.46], [7.75, 10.9, 3.26], [9.42, 5.53, 9.63], [1.47, 7.33, 6.7], [6.43, 5.03, 0.97]], "Te": [[3.32, 0.17, 9.7], [0.7, 3.95, 5.39], [1.78, 9.53, 2.36], [6.16, 3.06, 8.98], [6.94, 7.17, 5.67], [10.17, 5.29, 13.69], [0.71, 9.36, 12.84], [4.26, 8.89, 4.07], [10.05, 2.24, 3.35], [6.37, 0.64, 12.56], [6.56, 6.91, 12.07], [11.56, 4.6, 7.04], [14.19, 11.65, 11.97], [4.08, 12.2, 12.01], [6.5, 3.21, 4.74], [0.02, 13.41, 3.82], [2.08, 3.83, 1.78], [2.26, 12.28, 9.85], [5.84, 11.78, 14.79], [12.33, 7.41, 6.14], [1.89, 12.58, 0.02], [2.78, 5.1, 9.98], [4.82, 9.39, 8.16], [1.49, 0.78, 3.03], [3.23, 7.01, 13.9], [2.51, 1.38, 7.31], [5.63, 13.9, 8.43], [4.75, 5.26, 7.98], [12.38, 5.09, 2.7], [2.4, 9.17, 10.6], [10.82, 13.1, 4.61], [13.81, 13.16, 8.17], [8.59, 5.02, 5.19], [12.38, 1.37, 4.42], [13.53, 10.46, 8.47], [12.74, 2.34, 14.38], [8.99, 14.32, 0.92], [3.32, 6.13, 3.29], [12.95, 10.17, 5.79], [11.96, 11.73, 13.63], [8.29, 13.65, 11.66], [4.31, 3.17, 12.93], [13.12, 14.57, 0.32], [8.49, 3.17, 12.97], [14.41, 6.99, 2.71]]}}, "density": {"method": "The volume that VASP's r²SCAN+rVV10 gave after the learned potential's quench.", "known_error": "It was about 4% under the measured density in 32 chalcogenide glasses and films.", "g_per_cm3": 4.65}, "thermal_conductivity": {"method": "Calculated by the harmonic theory of Allen and Feldman, in r²SCAN+rVV10 without spin, by our plane-wave PAW DFT code. That relaxed the cell's atoms again at its volume, to 0.003 eV/Å, and found its force constants by perturbation theory, at 300 eV and Γ. They were interpolated to 4×4×4 wavevectors. The long-ranged forces of the Born charges are left out in this cell, where the filled and empty levels at that k-point, which may be a defect's, lie within 0.5 eV, and the levels there are smeared by 0.05 eV. A mode's diffusivity sums its couplings to the others by the heat flux, and we gave that sum's delta function a Gaussian's standard deviation of 0.38 meV, which is four spacings of the lower half of the modes. The modes have Bose–Einstein statistics, and the structure is frozen at every temperature. Anharmonicity, the long free paths of sound waves, any electrons' heat and a film's interfaces are left out.", "known_error": "It usually reads low, and it failed its check on changes. For about 35 chalcogenide glasses and films at room temperature, it gave a median of about 0.75 of the measured value, and 0.6 to 1.15 for eight in ten. Most bulk selenides read about 0.7, as did Ge₂Sb₂Te₅, the best-measured film, while one laboratory's films and two Te-rich glasses mostly read high. It followed the changes among bulk Ge–Ga–Se glasses, but among like tellurides it did worse than assuming none. Other temperatures are unchecked, and many such glasses soften or crystallise below 600 K.", "at_300_k_w_per_m_k": 0.126, "along_x_y_and_z_at_300_k_w_per_m_k": [0.129, 0.13, 0.118], "by_temperature_w_per_m_k": {"100 K": 0.117, "150 K": 0.122, "200 K": 0.124, "250 K": 0.125, "300 K": 0.126, "400 K": 0.126, "500 K": 0.127, "600 K": 0.127}}, "run_times": ["r²SCAN+rVV10 relaxation, perturbation theory and Allen–Feldman sums in our DFT code (100 atoms): 1,022 s on 16 vCPUs (AMD EPYC)."]}